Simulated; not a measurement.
{"material": "amorphous Nd₂Ti₂O₇ on monolayer WSe₂", "family": "amorphous insulators on monolayer channels", "design": {"channel": "WSe2", "host": "Ti", "guest": "Nd", "share": 0.5, "nitrogen": 0}, "what": "one periodic stack of amorphous Nd₂Ti₂O₇ and monolayer WSe₂, with two interfaces", "formula": "Nd22Ti22W12H8O81Se24", "method": "A stack is periodic, with one perfect trigonal prismatic sheet of 12 formula units between the two faces of a film of the insulator. The film was melted and quenched alone by the learned potential PET-MAD, with every mass set to 25 u, and four hydrogens on each face, which extra anions balance (two H₂O in an oxide). Restraints kept it within 21 Å, the anions apart, and each hydrogen on an anion near its face. That potential, with D3's dispersion, laid the sheet on the film and set the stack's height. Then r²SCAN+rVV10 relaxed its atoms for up to about eight steps at Γ, and r²SCAN at one other k-point lined up the sheet and the film's middle by the potentials at their atoms. The insulator's edges are medians over 6 cells of the glass alone, which PET-MAD quenched and r²SCAN relaxed. They are from PBE0 with 1/ε∞ of exact exchange, in one snapshot of PET-MAD's zero-point and 300 K vibrations. The sheet is cut from the 2H crystal, as r²SCAN+rVV10 relaxes that. Its edges are the free sheet's in HSE06, each moved as spin–orbit coupling moves r²SCAN's. The code is our DFT code, but for the crystal, the spin–orbit shifts and the glass's ε∞, which are VASP's.", "check_against_measurements": {"summary": "This method failed its check, against 20 barriers for holes by photoemission on MoS₂ and WS₂ of one or more layers. A change of insulator was 1.31 eV off (root mean square), where 0.5 was allowed and predicting no change gives 1.28. The values were 1.0 eV off, and the worst, one each of TiO₂ and ZnO, 2.5 eV. Three changes of channel on silica were 0.95 eV off, against 0.57. Six conduction edges by internal photoemission were from 0.4 eV too low to 1.4 eV too high. These figures are from before hydrogen was tethered to the anions in the melt. The channel's gap, which the barrier for electrons subtracts, is unchecked, as are the density, the permittivity and the bonds.", "properties": {}}, "known_limit": "Where our DFT code holds a lanthanide's 4f shell in the core, it uses pslibrary's PAW files with an added f projector. That projector was set by agreement with VASP, so a repeat in VASP isn't wholly independent.", "caveats": ["The barriers rest on the dipoles of the film's faces, which the potential and the assumed amount of hydrogen set, and the standard errors leave that out. The potential feels no long-range field, and nothing keeps a film unpolarised. So a stack's barriers are for the film's middle, between faces whose own can differ by 2 eV. An insulator that is grown on a sheet may meet it quite differently, and its screening of the sheet's gap isn't included.", "A stack has a gap if r²SCAN gives it over 0.3 eV at its one k-point. The others are averaged in, and the mean is unsound if they are the majority.", "The learned potential treated Nd as La. DFT has Nd with its 4f shell in the core, so the edges leave out any 4f levels.", "By our own rule, a cell is partly crystallised if its cations' strongest Bragg peak is over half a perfect crystal's. Glassy ones have 0.15 to 0.4 of it, and some lie between.", "The hybrid's gaps of these glasses can miss those of real films by about 2 eV either way. Silica's is 9.9 eV against a measured 8.9 (Afanas'ev and Stesmans, 2000).", "The quick quench leaves defects in some films, such as molecules of water, or silicon with under four anions."], "this_stack": {"electron_barrier_ev": 1.508, "hole_barrier_ev": 1.928, "r2scan_gap_at_one_k_point_ev": 2.254}, "mean_of_all_stacks": {"electron_barrier_ev": 1.732, "hole_barrier_ev": 1.704, "percent_with_a_gap": 100.0}, "partly_crystallised": false, "strongest_bragg_peak_of_the_cations": 0.196, "closest_pair_across_without_hydrogen": {"atoms": "Se–O", "angstrom": 3.04}, "hydrogens_on_no_anion": 0, "oxygens_with_two_or_more_hydrogens": 0, "quench_ps": 14.4, "structure_from_learned_potential": {"lattice_angstrom": [[11.424, 0.0, 0.0], [-5.712, 9.894, 0.0], [0.0, 0.0, 24.797]], "sites_fractional": [["W", 0.1343, 0.6522, 0.0572], ["Se", 0.8022, 0.3188, 0.9899], ["Se", 0.8028, 0.318, 0.1245], ["W", 0.3018, 0.9855, 0.057], ["Se", 0.9667, 0.6506, 0.9912], ["Se", 0.9686, 0.6516, 0.1248], ["W", 0.1348, 0.1505, 0.0562], ["Se", 0.802, 0.8177, 0.9902], ["Se", 0.8021, 0.8184, 0.1247], ["W", 0.3038, 0.4861, 0.0563], ["Se", 0.9676, 0.1505, 0.9901], ["Se", 0.9693, 0.1519, 0.1233], ["W", 0.4697, 0.8184, 0.0573], ["Se", 0.1353, 0.4856, 0.9903], ["Se", 0.1367, 0.4855, 0.1227], ["W", 0.4704, 0.3199, 0.0566], ["Se", 0.1347, 0.9831, 0.9895], ["Se", 0.1355, 0.986, 0.1238], ["W", 0.6358, 0.6516, 0.0575], ["Se", 0.3027, 0.3185, 0.9894], ["Se", 0.3012, 0.3171, 0.122], ["W", 0.8021, 0.9842, 0.0573], ["Se", 0.4703, 0.6526, 0.9898], ["Se", 0.4685, 0.6514, 0.1243], ["W", 0.6368, 0.1524, 0.0573], ["Se", 0.3022, 0.8185, 0.9905], ["Se", 0.3023, 0.8189, 0.1238], ["W", 0.8015, 0.4844, 0.0578], ["Se", 0.4695, 0.1524, 0.9905], ["Se", 0.4695, 0.1528, 0.1237], ["W", 0.9682, 0.8178, 0.0575], ["Se", 0.6367, 0.486, 0.99], ["Se", 0.6348, 0.4845, 0.1247], ["W", 0.9678, 0.3179, 0.0568], ["Se", 0.6365, 0.9844, 0.9908], ["Se", 0.6359, 0.9855, 0.1243], ["Nd", 0.5734, 0.4049, 0.7714], ["Ti", 0.0479, 0.9609, 0.3604], ["O", 0.4888, 0.4136, 0.6783], ["Ti", 0.3695, 0.2507, 0.6415], ["O", 0.3273, 0.4064, 0.4624], ["O", 0.6422, 0.2513, 0.3998], ["Nd", 0.0025, 0.5757, 0.6726], ["Nd", 0.6471, 0.7813, 0.4051], ["O", 0.7209, 0.9941, 0.358], ["O", 0.5761, 0.8691, 0.2563], ["Ti", 0.3097, 0.6981, 0.4123], ["O", 0.7919, 0.1064, 0.8747], ["Nd", 0.8245, 0.031, 0.7136], ["O", 0.674, 0.6841, 0.3138], ["O", 0.0668, 0.2401, 0.4274], ["O", 0.8453, 0.7742, 0.5916], ["Ti", 0.3999, 0.1029, 0.5513], ["O", 0.3002, 0.9894, 0.2392], ["O", 0.2768, 0.8018, 0.4701], ["O", 0.8132, 0.1569, 0.4481], ["O", 0.5083, 0.0241, 0.5568], ["O", 0.6448, 0.2869, 0.7171], ["Ti", 0.0119, 0.8353, 0.7567], ["O", 0.4613, 0.5924, 0.6294], ["O", 0.0246, 0.0995, 0.3307], ["O", 0.0908, 0.3033, 0.8696], ["O", 0.6459, 0.6587, 0.7557], ["O", 0.4325, 0.5111, 0.3696], ["Ti", 0.7878, 0.6305, 0.3377], ["O", 0.7385, 0.3124, 0.5091], ["O", 0.185, 0.3821, 0.3172], ["O", 0.0002, 0.0054, 0.5252], ["O", 0.806, 0.4965, 0.6223], ["O", 0.696, 0.0811, 0.7788], ["O", 0.5589, 0.8168, 0.5547], ["O", 0.3105, 0.7363, 0.5632], ["Nd", 0.4535, 0.6386, 0.2821], ["O", 0.508, 0.0186, 0.8791], ["O", 0.7764, 0.5691, 0.8252], ["O", 0.5311, 0.9923, 0.4556], ["Ti", 0.1494, 0.7385, 0.5386], ["O", 0.4577, 0.9757, 0.3244], ["O", 0.1818, 0.5198, 0.4076], ["O", 0.4443, 0.7154, 0.4655], ["O", 0.6488, 0.8268, 0.835], ["Ti", 0.7236, 0.7102, 0.8196], ["O", 0.8356, 0.0878, 0.2553], ["O", 0.577, 0.499, 0.5146], ["Ti", 0.6674, 0.1742, 0.4604], ["Nd", 0.7027, 0.6438, 0.6582], ["O", 0.9854, 0.1842, 0.7765], ["Ti", 0.2599, 0.3872, 0.3857], ["Ti", 0.0258, 0.2271, 0.2749], ["O", 0.1226, 0.9772, 0.4303], ["O", 0.7668, 0.7915, 0.489], ["O", 0.4415, 0.8686, 0.798], ["O", 0.0105, 0.3778, 0.2432], ["O", 0.1317, 0.2005, 0.2341], ["Nd", 0.5248, 0.3961, 0.4264], ["Nd", 0.4122, 0.5528, 0.5355], ["O", 0.2994, 0.1109, 0.6859], ["Nd", 0.1974, 0.185, 0.4885], ["O", 0.2252, 0.3174, 0.6595], ["Ti", 0.9081, 0.1324, 0.3852], ["Nd", 0.2025, 0.1694, 0.7671], ["Nd", 0.7168, 0.25, 0.6225], ["O", 0.2125, 0.9883, 0.3305], ["O", 0.6683, 0.1892, 0.2793], ["Ti", 0.6443, 0.0141, 0.2959], ["Ti", 0.9269, 0.2404, 0.8331], ["O", 0.3299, 0.6221, 0.7095], ["O", 0.047, 0.6752, 0.8778], ["Ti", 0.0343, 0.2641, 0.6128], ["O", 0.0018, 0.7599, 0.4991], ["O", 0.8954, 0.9406, 0.4079], ["O", 0.8346, 0.4915, 0.3194], ["O", 0.5035, 0.2282, 0.6074], ["Nd", 0.4127, 0.6435, 0.8014], ["O", 0.1497, 0.3521, 0.5536], ["Ti", 0.2929, 0.8678, 0.2971], ["Nd", 0.9944, 0.3588, 0.4919], ["O", 0.2703, 0.6465, 0.8655], ["Nd", 0.4904, 0.0771, 0.739], ["Nd", 0.8023, 0.5701, 0.5327], ["O", 0.967, 0.3438, 0.6568], ["O", 0.7344, 0.6002, 0.4064], ["O", 0.5503, 0.3432, 0.3212], ["O", 0.413, 0.1999, 0.7934], ["O", 0.0253, 0.9831, 0.7196], ["O", 0.9213, 0.2664, 0.3435], ["O", 0.9667, 0.0859, 0.6334], ["O", 0.2534, 0.7059, 0.2684], ["Nd", 0.0692, 0.9334, 0.6215], ["Nd", 0.7883, 0.9445, 0.5664], ["O", 0.035, 0.6629, 0.7683], ["Ti", 0.3539, 0.4766, 0.6881], ["O", 0.416, 0.4332, 0.2401], ["O", 0.4388, 0.742, 0.3625], ["O", 0.1027, 0.7429, 0.6107], ["Nd", 0.2613, 0.8509, 0.8535], ["Nd", 0.4698, 0.8044, 0.6441], ["O", 0.0307, 0.56, 0.529], ["O", 0.6921, 0.8444, 0.6587], ["O", 0.3556, 0.4249, 0.7607], ["Nd", 0.3215, 0.2145, 0.2835], ["O", 0.1834, 0.9383, 0.785], ["O", 0.2983, 0.2437, 0.3816], ["Ti", 0.6863, 0.3126, 0.3268], ["O", 0.9114, 0.3927, 0.8246], ["O", 0.9325, 0.735, 0.693], ["O", 0.2395, 0.9486, 0.5487], ["O", 0.8998, 0.8377, 0.8093], ["O", 0.8828, 0.2034, 0.5663], ["Nd", 0.3372, 0.9968, 0.4118], ["Ti", 0.9458, 0.8752, 0.4739], ["O", 0.549, 0.5606, 0.8542], ["O", 0.2181, 0.7677, 0.3663], ["O", 0.2735, 0.1784, 0.5784], ["Ti", 0.4476, 0.858, 0.5136], ["Ti", 0.9395, 0.5678, 0.8276], ["O", 0.4192, 0.173, 0.4825], ["Nd", 0.0695, 0.5231, 0.3205], ["Ti", 0.6338, 0.9826, 0.8381], ["O", 0.6185, 0.0381, 0.6692], ["O", 0.9507, 0.7863, 0.3368], ["H", 0.3585, 0.4112, 0.2087], ["H", 0.0536, 0.4114, 0.2085], ["H", 0.8294, 0.0095, 0.2379], ["H", 0.3373, 0.9806, 0.2055], ["H", 0.5469, 0.0874, 0.9066], ["H", 0.1921, 0.575, 0.8832], ["H", 0.094, 0.3163, 0.9081], ["H", 0.5489, 0.54, 0.8918]]}, "structure_after_r2scan": {"lattice_angstrom": [[11.424, 0.0, 0.0], [-5.712, 9.894, 0.0], [0.0, 0.0, 24.797]], "sites_fractional": [["W", 0.1116, 0.661, 0.0546], ["Se", 0.779, 0.3265, 0.9876], ["Se", 0.7793, 0.3259, 0.1231], ["W", 0.2787, 0.9933, 0.055], ["Se", 0.944, 0.6602, 0.9881], ["Se", 0.9461, 0.6597, 0.1231], ["W", 0.1118, 0.1597, 0.055], ["Se", 0.779, 0.8267, 0.9884], ["Se", 0.779, 0.8265, 0.1236], ["W", 0.2805, 0.4938, 0.0547], ["Se", 0.9436, 0.1574, 0.9881], ["Se", 0.9463, 0.1602, 0.1231], ["W", 0.4458, 0.8266, 0.0552], ["Se", 0.1119, 0.493, 0.988], ["Se", 0.1129, 0.4939, 0.1213], ["W", 0.4459, 0.3272, 0.055], ["Se", 0.1112, 0.9924, 0.9878], ["Se", 0.1129, 0.9941, 0.1229], ["W", 0.6123, 0.6602, 0.0559], ["Se", 0.2793, 0.3264, 0.9874], ["Se", 0.2785, 0.3263, 0.1217], ["W", 0.7787, 0.993, 0.0561], ["Se", 0.4473, 0.6608, 0.9876], ["Se", 0.4452, 0.66, 0.1231], ["W", 0.6131, 0.1598, 0.0553], ["Se", 0.2793, 0.8273, 0.9873], ["Se", 0.2785, 0.8266, 0.1223], ["W", 0.7794, 0.493, 0.0556], ["Se", 0.4461, 0.1602, 0.9879], ["Se", 0.4461, 0.1607, 0.1221], ["W", 0.9454, 0.8264, 0.0559], ["Se", 0.6132, 0.4942, 0.9883], ["Se", 0.6123, 0.4928, 0.1229], ["W", 0.9446, 0.325, 0.0551], ["Se", 0.6135, 0.9927, 0.9884], ["Se", 0.6115, 0.9932, 0.1234], ["Nd", 0.5825, 0.3987, 0.7667], ["Ti", 0.0522, 0.9639, 0.3661], ["O", 0.4993, 0.406, 0.6785], ["Ti", 0.3778, 0.2463, 0.6396], ["O", 0.3353, 0.4121, 0.4666], ["O", 0.6296, 0.2435, 0.407], ["Nd", 0.99, 0.5644, 0.6727], ["Nd", 0.658, 0.7843, 0.409], ["O", 0.7273, 0.9913, 0.3613], ["O", 0.5814, 0.8619, 0.2606], ["Ti", 0.3213, 0.7059, 0.4137], ["O", 0.7881, 0.0972, 0.8607], ["Nd", 0.8533, 0.9899, 0.7204], ["O", 0.6823, 0.6839, 0.3201], ["O", 0.0697, 0.2448, 0.4326], ["O", 0.8609, 0.7753, 0.5954], ["Ti", 0.4176, 0.1145, 0.5491], ["O", 0.3094, 0.0111, 0.2442], ["O", 0.2861, 0.806, 0.4732], ["O", 0.8119, 0.151, 0.4524], ["O", 0.5617, 0.076, 0.5369], ["O", 0.6668, 0.2881, 0.7144], ["Ti", 0.0084, 0.8187, 0.7559], ["O", 0.4702, 0.5826, 0.6272], ["O", 0.0316, 0.1037, 0.3353], ["O", 0.0872, 0.2916, 0.8741], ["O", 0.6307, 0.6401, 0.7502], ["O", 0.4454, 0.5147, 0.3748], ["Ti", 0.7971, 0.6302, 0.3452], ["O", 0.7632, 0.3306, 0.5073], ["O", 0.1956, 0.3928, 0.3219], ["O", 0.0116, 0.0106, 0.5302], ["O", 0.8032, 0.491, 0.6182], ["O", 0.6942, 0.0381, 0.7618], ["O", 0.5724, 0.8362, 0.5566], ["O", 0.3242, 0.7253, 0.564], ["Nd", 0.4706, 0.6334, 0.2891], ["O", 0.5068, 0.0096, 0.8663], ["O", 0.8014, 0.5842, 0.8175], ["O", 0.5315, 0.9806, 0.4475], ["Ti", 0.1665, 0.7313, 0.5431], ["O", 0.4587, 0.971, 0.3256], ["O", 0.1925, 0.5271, 0.4106], ["O", 0.4615, 0.7253, 0.4674], ["O", 0.6376, 0.8056, 0.8325], ["Ti", 0.7204, 0.6987, 0.8114], ["O", 0.8414, 0.0914, 0.2596], ["O", 0.591, 0.5057, 0.5158], ["Ti", 0.6672, 0.1686, 0.4686], ["Nd", 0.7025, 0.6319, 0.6545], ["O", 0.0066, 0.1722, 0.7756], ["Ti", 0.2685, 0.3949, 0.3903], ["Ti", 0.0293, 0.2326, 0.2793], ["O", 0.1306, 0.9824, 0.4351], ["O", 0.7749, 0.798, 0.4935], ["O", 0.4391, 0.8532, 0.7869], ["O", 0.0154, 0.386, 0.2494], ["O", 0.1374, 0.2083, 0.239], ["Nd", 0.5272, 0.3968, 0.4305], ["Nd", 0.432, 0.5662, 0.535], ["O", 0.3196, 0.1051, 0.6831], ["Nd", 0.203, 0.1907, 0.4897], ["O", 0.236, 0.3053, 0.6593], ["Ti", 0.9124, 0.1343, 0.3897], ["Nd", 0.2197, 0.1539, 0.7606], ["Nd", 0.72, 0.2445, 0.6204], ["O", 0.2168, 0.99, 0.3352], ["O", 0.6741, 0.1874, 0.2881], ["Ti", 0.6432, 0.0067, 0.3008], ["Ti", 0.9411, 0.234, 0.8282], ["O", 0.3396, 0.6114, 0.7089], ["O", 0.0547, 0.6599, 0.8767], ["Ti", 0.0317, 0.2554, 0.6148], ["O", 0.0217, 0.7756, 0.5091], ["O", 0.9022, 0.9434, 0.4124], ["O", 0.8401, 0.4883, 0.33], ["O", 0.5184, 0.2437, 0.6017], ["Nd", 0.4146, 0.6272, 0.7983], ["O", 0.1443, 0.3359, 0.5553], ["Ti", 0.2905, 0.8714, 0.2992], ["Nd", 0.9908, 0.3482, 0.4971], ["O", 0.2795, 0.6378, 0.8621], ["Nd", 0.5072, 0.0758, 0.733], ["Nd", 0.8174, 0.5699, 0.5318], ["O", 0.9742, 0.3525, 0.6534], ["O", 0.7411, 0.6012, 0.4133], ["O", 0.5506, 0.3404, 0.3257], ["O", 0.4262, 0.1927, 0.7879], ["O", 0.0514, 0.9546, 0.7077], ["O", 0.9295, 0.2701, 0.3486], ["O", 0.9724, 0.0806, 0.6396], ["O", 0.2372, 0.707, 0.2711], ["Nd", 0.0905, 0.9354, 0.6119], ["Nd", 0.7975, 0.939, 0.5735], ["O", 0.0678, 0.6731, 0.7678], ["Ti", 0.363, 0.4671, 0.6879], ["O", 0.4144, 0.4287, 0.2433], ["O", 0.4485, 0.7419, 0.364], ["O", 0.1106, 0.7366, 0.6149], ["Nd", 0.2682, 0.8367, 0.8428], ["Nd", 0.4736, 0.7932, 0.6456], ["O", 0.0418, 0.56, 0.5267], ["O", 0.6963, 0.8417, 0.6594], ["O", 0.3591, 0.4096, 0.7597], ["Nd", 0.3213, 0.2158, 0.2907], ["O", 0.1636, 0.935, 0.7973], ["O", 0.3001, 0.247, 0.3859], ["Ti", 0.6851, 0.3081, 0.3349], ["O", 0.9287, 0.3894, 0.8173], ["O", 0.8908, 0.6834, 0.7069], ["O", 0.2832, 0.945, 0.5579], ["O", 0.8803, 0.8517, 0.7899], ["O", 0.8774, 0.1888, 0.5701], ["Nd", 0.3439, 0.9979, 0.4134], ["Ti", 0.9555, 0.8793, 0.4795], ["O", 0.5554, 0.5425, 0.8473], ["O", 0.2268, 0.7722, 0.3702], ["O", 0.2765, 0.1651, 0.5768], ["Ti", 0.4634, 0.869, 0.5115], ["Ti", 0.9565, 0.5646, 0.8231], ["O", 0.4094, 0.1742, 0.4807], ["Nd", 0.0761, 0.5259, 0.3269], ["Ti", 0.631, 0.9644, 0.8261], ["O", 0.5663, 0.0257, 0.6531], ["O", 0.9591, 0.7855, 0.3443], ["H", 0.3416, 0.403, 0.2177], ["H", 0.0591, 0.4236, 0.2153], ["H", 0.8363, 0.0132, 0.2422], ["H", 0.3564, 0.0143, 0.2114], ["H", 0.5482, 0.0834, 0.8916], ["H", 0.196, 0.5774, 0.8799], ["H", 0.0948, 0.3459, 0.9052], ["H", 0.5567, 0.5242, 0.8852]]}, "definitions": "The barrier for holes is the channel's valence edge less the insulator's, and that for electrons is the insulator's conduction edge less the channel's. By our own rule, the glass's valence edge passes over one filled level for every 20 anions, which in oxides usually puts it 0.2 to 0.7 eV under the highest, and with nitrogen can put it further. Its conduction edge passes over up to as many empty levels that are spread over fewer than ten atoms.", "run_times": ["r²SCAN and HSE06 on the channel in our DFT code, 2 runs (3 to 12 atoms): 24 to 45 s each on 16 vCPUs (AMD EPYC, Intel Xeon).", "melt, quench and vibrations of the glass with PET-MAD, 6 runs (99 atoms): 1,005 to 1,833 s each on 4 vCPUs (AMD EPYC, Intel Xeon).", "r²SCAN relaxation of the glass in our DFT code, 6 runs (99 atoms): 163 to 929 s each on 16 vCPUs (AMD EPYC, Intel Xeon).", "levels of the glass in our DFT code, once with HSE06 and twice with dielectric-dependent PBE0, 6 runs (99 atoms): 254 to 757 s each on 16 vCPUs (AMD EPYC, Intel Xeon).", "melt and quench of the film with PET-MAD, 16 runs (133 atoms): 672 to 4,160 s each on 4 vCPUs (AMD EPYC, Intel Xeon).", "relaxation of the sheet on the film with PET-MAD and D3, 16 runs (169 atoms): 341 to 634 s each on 4 vCPUs (AMD EPYC, Intel Xeon).", "r²SCAN+rVV10 relaxation of the stack in our DFT code, 16 runs (169 atoms): 128 to 305 s each on 16 vCPUs (AMD EPYC, Intel Xeon)."]}